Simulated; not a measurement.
{"formula": "YIn2", "space_group": "Imma", "property": "plasma frequency and Fermi velocity", "method": {"name": "r²SCAN", "program": "The DFT code and BoltzTraP2 26.3.1", "known_error": "In our tests on 28 metals, its plasma frequencies missed the measured ones by 13% in the median and were mostly too high, most of all in the magnets Fe and FeSn, at 1.7 and 2.6 times the measured."}, "notes": ["BoltzTraP2 interpolated the bands from 1718 irreducible k-points. The sums over the Fermi surface are at 300 K, without spin–orbit coupling. The plasma frequency is Drude's, unscreened. All electrons are taken to have one mean free path λ, which isn't calculated. Correlations that make electrons heavier are left out."], "caution": "The crystal's structure or ground state is in some doubt; see the notes after the results.", "values": {"plasma_frequency_eV": 3.97, "rms_fermi_velocity_1e5_m_per_s": 5.12, "resistivity_times_mean_free_path_1e-16_ohm_m2": 17.1, "lowest_plasma_frequency_eV": 3.63, "highest_plasma_frequency_eV": 4.4, "resistivity_times_mean_free_path_along_best_axis_1e-16_ohm_m2": 13.4, "resistivity_times_mean_free_path_along_worst_axis_1e-16_ohm_m2": 20.4}, "structure": {"cell": {"a": 4.624, "b": 7.341, "c": 9.06}, "sites": [["Y", "4e", 0, 0.25, 0.0606], ["In", "8h", 0, 0.0446, 0.6573]], "relaxed_in": "r²SCAN", "starting_structure": "a calculated one from the Alexandria database"}, "ground_state": {"method": "r²SCAN", "program": "dft", "energy_above_hull_meV_per_atom": 30, "magnetic_order": "none"}, "notes_on_the_results": {"notes": ["The plasma frequency is 4.40 eV along b, 3.83 along c and 3.63 along a, with a root mean square of 3.97. On their own k-mesh, these sums have 0.59 states per eV and atom at the Fermi level.", "The resistivity times λ is 13.4 × 10⁻¹⁶ Ω m² along b, 19.1 along c and 20.4 along a, with a harmonic mean of 17.1.", "The remaining notes are on the crystal's structure and ground state.", "Another structure of this formula, one built by analogy with a form of LuIn₂, in space group Cmmm, lies 13 meV per atom below the crystal."]}, "run_times": {"this_property": ["r²SCAN single point with band energies (6 atoms, 288 k-points, bands at 98 k-points): 13 s on 4 vCPUs (Intel Xeon).", "r²SCAN single point with band energies, 6 runs (6 atoms, 288 k-points): from 12 s (bands at 244 k-points) to 32 s (bands at 1,718 k-points) on 16 vCPUs, summing to 1.8 min.", "BoltzTraP2, band interpolation and Boltzmann transport, 4 runs (6 atoms): from 4 s (4 bands, 98 irreducible k-points) to 15 s (5 bands, 1,718 irreducible k-points) on 4 vCPUs (AMD EPYC), summing to 32 s.", "Together these used 32 vCPU-minutes."]}}